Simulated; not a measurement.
{"formula": "GaNbO4", "space_group": "C2/m", "property": "point defect", "of": {"defect": "Si on Ga's site"}, "method": {"name": "HSE06 supercell at one k-point, with the atoms held where r²SCAN left them after a search in PBEsol, and corrected for its size", "program": "VASP 6.6.1, with our DFT code for the band gap and the permittivities, and pydefect 0.10.1 for the correction", "known_error": "Twenty donors' levels were 0.13 eV from measured ones on average, but the eight deeper than 0.1 eV were 0.3 off and the worst 1.2."}, "notes": ["Charges from +1 to −1 were calculated, in a supercell of 72 atoms whose images lie 9.5 Å apart. There, at one mean-value k-point, away from Γ, VASP relaxed eight defect structures with PBEsol, and then, with r²SCAN, the best at each charge that the defect held. A relaxation stops, often at its first step in the second functional, once it is predicted to gain under 4 meV more in the first or 8 meV in the second, and that gain is counted. One that runs out of steps may have up to 50 meV left. The size correction (after Kumagai and Oba) uses a static permittivity of 11.7 to 18.9 by axis.", "Only the nearest neighbours are listed, so longer bonds may be left out.", "In such a compound of Nb, HSE06's gap may be too wide as well as too narrow, and the levels' depths err with it.", "The remaining notes are on the crystal's structure and ground state.", "In a wide-gap oxide of Ti, V, Nb, Ta, Mo or W, the gap in r²SCAN is typically 0 to 15% below the measured edge of absorption, by our tests."], "caution": "Some of these results are doubtful; see the notes after them.", "structure": {"cell": {"a": 12.491, "b": 3.795, "c": 6.622, "beta": 107.9}, "sites": [["Ga", "4i", 0.1976, 0, 0.316], ["Nb", "4i", 0.1035, 0, 0.7323], ["O", "4i", 0.0543, 0, 0.3649], ["O", "4i", 0.1379, 0, 0.0162], ["O", "4i", 0.259, 0, 0.6454], ["O", "4i", 0.3621, 0, 0.2979]], "relaxed_in": "r²SCAN", "starting_structure": "a measured one from the Crystallography Open Database"}, "values": {"host_band_gap_eV": 5.12, "stable_charges": [1, 0], "further_charges_may_be_stable": true, "transition_levels": [{"charges": "+1/0", "above_valence_band_eV": 4.53, "below_conduction_band_eV": 0.6}]}, "ground_state": {"method": "r²SCAN", "program": "our DFT code", "energy_above_hull_meV_per_atom": 0, "magnetic_order": "none"}, "notes_on_the_results": {"notes": ["VASP then ran HSE06 on two of the defect's structures and on the perfect cell, with the atoms held. Those are the states that were stable in r²SCAN or might become so, and the hybrid hasn't tested any other charge. The valence-band top is the perfect cell's highest level, moved by r²SCAN's step from its k-point to the true top, and the gap of 5.1 eV is HSE06's by our DFT code.", "As the Fermi level rises through the gap, the defect's charge goes from +1 to 0. (+1/0) lies 4.53 eV above the valence-band top and 0.60 eV below the conduction-band bottom. No negative state was found to be stable in the gap (but no starting structure put a second electron into the first one's distortion).", "Counting from the valence-band top, the study from r²SCAN's energies, in the same gap, has (+1/0) at 4.46 eV. That study's energy at a charge of 0 isn't plain r²SCAN's, whose self-interaction tends to spread a carrier. The trapped electron's energy is taken from its orbital, as calculated in the same structure without that carrier.", "At a charge of +1, it has 6 O at 1.74 to 1.88 Å, where Ga had 6 O at 1.89 to 2.10 Å. At a charge of 0, with one unpaired electron and 81% of the atoms' spin on one Nb, it has 6 O at 1.72 to 1.88 Å, where Ga had 6 O at 1.89 to 2.10 Å.", "With self-interaction taken out, the study in r²SCAN traps an electron 0.66 eV from the conduction-band bottom, at a charge of 0. Methods can differ by half an eV or more on such a carrier, even on one structure.", "At a charge of −1 the extra electrons spread widely from each of the search's usual starting structures that settled in PBEsol, whose conduction band lies too low. A DX centre isn't ruled out.", "The remaining notes are on the crystal's structure and ground state.", "The crystal's relaxation began in space group C2 with 12 atoms in the primitive cell, and ended within 0.03 Å of the higher symmetry of space group C2/m."]}, "run_times": {"this_property": ["Our DFT code, r²SCAN single point (12 atoms, 72 k-points): 6 s on 4 vCPUs (AMD EPYC).", "Our DFT code, HSE06 single point with band energies (12 atoms, 36 k-points, bands at 6 k-points): 44 s on 16 vCPUs (AMD EPYC).", "Our DFT code, r²SCAN single point with band energies (12 atoms, 135 k-points, bands at 4 k-points): 9 s on 4 vCPUs (AMD EPYC).", "Our DFT code, r²SCAN DFPT Γ-point phonons, permittivity and Born charges with their ground state (12 atoms, 72 k-points, further k-points of its own for the field's response): 23 s on 16 vCPUs (AMD EPYC).", "pydefect, finite-size charge corrections, 15 runs: 2 to 3 s each on 4 vCPUs, summing to 35 s.", "Its runs, timed or not, include those on the perfect crystal, and the semilocal search for the defect's structures."]}}